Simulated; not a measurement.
{"formula": "Ba2SiTe4", "space_group": "P2_1/m", "property": "lattice thermal conductivity", "of": {"temperature_K": 300}, "method": {"name": "the phonons' Boltzmann equation with three-phonon, four-phonon and isotope scattering, and wave-like tunnelling between branches, on forces from r²SCAN+rVV10", "program": "The DFT code, phono3py 4.13 and FourPhonon 1.3, with our own scripts for the force constants", "known_error": "In our tests near 300 K, some in PBEsol, crystals that were too anharmonic for this method or had imaginary modes came out at 0.3 to 4 times the measured value."}, "notes": ["The crystal is taken as perfectly ordered, and any mixing of its elements on one kind of site, as in a solid solution, would usually lower the conductivity, and greatly if their masses differ widely.", "An element's sites are numbered in the order in which the structure lists them.", "Wavevectors q are in the reciprocal axes of the conventional cell.", "The values leave out spin–orbit coupling.", "The remaining notes are on the crystal's structure and ground state.", "The gap in r²SCAN+rVV10 is typically 20 to 30% too narrow, by our tests.", "With spin–orbit coupling a gap in r²SCAN+rVV10 is usually too narrow, so it needn't be nearer the real one than the gap without."], "caution": "Some of these results are doubtful; see the notes after them.", "structure": {"cell": {"a": 7.491, "b": 7.601, "c": 9.634, "beta": 108.84}, "sites": [["Ba", "2e", 0.2176, 0.25, 0.0497], ["Ba", "2e", 0.2785, 0.25, 0.575], ["Si", "2e", 0.7911, 0.25, 0.2077], ["Te", "2e", 0.5924, 0.25, 0.3738], ["Te", "2e", 0.6257, 0.25, 0.9354], ["Te", "4f", 0.0093, 0.5076, 0.2702]], "relaxed_in": "r²SCAN+rVV10", "starting_structure": "a calculated one from the Materials Project"}, "values": {"conductivity_W_per_m_K": null}, "ground_state": {"method": "r²SCAN+rVV10", "program": "dft", "energy_above_hull_meV_per_atom": 3, "magnetic_order": "none"}, "notes_on_the_results": {"notes": ["The conductivity isn't settled, since at 300 K the calculated widths of its phonons are on average 11.5% of their frequencies, and we trust this perturbation theory only up to 8%. Without four-phonon scattering, whose calculated rates are unsure once they are so high, the mean width would be 6.4%. The fitted force constants give no imaginary phonon.", "The solution itself came to 0.31 W/(m K), as a mean over directions. That and the figures below may be far off, and count as no values. In our tests, crystals that were too anharmonic mostly came out at 0.4 to 0.9 times their measured conductivities, but CuI at 4 times. The force constants were fitted to the forces in 100 randomly displaced supercells, with Born charges found by perturbation theory with r²SCAN.", "By direction, the solution came to 0.26 W/(m K) along a, 0.35 along b and 0.32 along c.", "The heat capacity is 1.07 MJ/(m³ K). In displacements as large as classical thermal motion's, the cubic forces are 21% of the harmonic ones. The strongest bonds set that figure, which says little of a loosely held atom. Over all the modes, most of which carry little heat, the phonons' widths are on average 11.5% of their frequencies, and would be 6.4% without four-phonon scattering. Four-phonon collisions make 34% of the scattering of those that carry the heat.", "Half of the heat is carried by phonons below 47 cm⁻¹, and nine tenths below 112, in a spectrum that reaches 369 and whose widest gap runs from 161 to 346. Half is carried by free paths of over 1.4 nm, in modes that hold 5.2% of the heat capacity. Half is carried by phonons that are faster than 0.92 km/s, and half by those that live longer than 1.8 ps. These medians follow whichever modes still carry the heat, so more scattering can raise them.", "By frequency, in steps of 20 cm⁻¹ from zero, the shares of the heat are 30, 16, 9, 11, 18, 10 and 2%, with 4% above 140. By branch, counted from the lowest at each wavevector, the first 6 carry 18, 10, 7, 6, 2 and 2%, and the other 36 together 54%.", "These are the 8 modes with the largest shares of the heat on this mesh of 567 wavevectors, each with its number of equivalent wavevectors, its frequency, speed and lifetime, and their joint share: branch 1 at q = (1/9, 0, −1/7), ×2, 7 cm⁻¹, 1.9 km/s, 33 ps, 3.5%; branch 3 at q = (1/9, 0, 0), ×2, 12 cm⁻¹, 2.4 km/s, 13 ps, 2.2%; branch 2 at q = (0, 1/9, 0), ×2, 9 cm⁻¹, 1.8 km/s, 24 ps, 2.2%; branch 2 at q = (0, 0, 1/7), ×2, 9 cm⁻¹, 2.7 km/s, 6.8 ps, 1.5%; branch 4 at q = (0, 0, 1/7), ×2, 16 cm⁻¹, 3.1 km/s, 4.2 ps, 1.2%; branch 1 at q = (0, 1/9, 1/7), ×4, 11 cm⁻¹, 2.0 km/s, 5.7 ps, 1.2%; branch 3 at q = (0, 1/9, 0), ×2, 15 cm⁻¹, 2.8 km/s, 4.8 ps, 1.1%; branch 4 at q = (1/9, 0, −1/7), ×2, 21 cm⁻¹, 3.4 km/s, 3.1 ps, 1.1%. The modes nearest Γ also stand for the longer waves that the mesh misses, so their shares, and those of the lowest frequencies, depend on the mesh. The four-phonon rates are sampled at random, so the lifetime and share of a mode that is scattered mostly that way can be far off.", "It would be 61% higher without four-phonon scattering, 2% higher with one isotope of each element, and the same by relaxation times, which treat every collision as resisting the flow. Tunnelling between modes gives 44% of it, or 0.14 W/(m K), which is left out of the shares of the heat above. Our own correction for the longest sound waves, which phono3py's mesh samples poorly, gives 5% of the conductivity. In grains of 100 nm, whose walls scatter every phonon, it is 0.30 W/(m K), or 97% as much. Of the heat in those grains, tunnelling aside, half is carried below 52 cm⁻¹ and nine tenths below 113, and the lowest three branches carry 32%. With the bulk crystal's tunnelling, the conductivity within such a grain is 0.25 W/(m K) along a, 0.34 along b and 0.31 along c. Tunnelling isn't calculated again for the mean values without four-phonon scattering, with one isotope of each element and in grains, but is held at 0.14 W/(m K).", "By the fitted force constants, the lowest optical mode at Γ is 7 cm⁻¹, with 69% of its kinetic energy on Te (33% on Te2 and 23% on Te3) and 30% on Ba (21% on Ba2); and the lowest mode of the waves that double the cell, at q = (1/2, 0, 1/2), is 12 cm⁻¹, with 65% of its kinetic energy on Te (28% on Te3 and 23% on Te2) and 32% on Ba (17% on Ba1 and 14% on Ba2). Under 40 cm⁻¹ the fit can be off by tens of cm⁻¹, and can hide a weak instability.", "At 300 K its phonons are strongly damped. Heat then also shifts their frequencies, which is left out, and can change the value by a third or more.", "In its harmonic spectrum, by frozen waves, a mode at Γ or on the zone's boundary is too soft, beside the calculation's noise, to be sure of its frequency or that it's real.", "The remaining notes are on the crystal's structure and ground state.", "Learned potentials relaxed some other structures of this formula and put them higher, and DFT didn't calculate them, so one may still be lower."]}, "run_times": {"this_property": ["Drawing of randomly displaced supercells: 1 s on 4 vCPUs (Intel Xeon).", "r²SCAN+rVV10 single point, 30 runs: from 9 s (42 atoms, 4 k-points) to 39 s (70 atoms, 9 k-points) on 16 vCPUs, summing to 9.0 min.", "r²SCAN+rVV10 single point, 62 runs: from 20 s (42 atoms, 4 k-points) to 2.5 min (70 atoms, 4 k-points) on 4 vCPUs, summing to 64 min.", "r²SCAN+rVV10 single point, 12 runs: from 3 s (70 atoms, 4 k-points) to 5 s (70 atoms, 6 k-points) on one H100 GPU, summing to 42 s.", "r²SCAN DFPT permittivity and Born charges with their ground state (14 atoms, 54 k-points, further k-points of its own for the field's response): 2.3 min on 16 vCPUs (AMD EPYC).", "phono3py and FourPhonon, phonon Boltzmann transport with three-phonon scattering and randomly sampled four-phonon processes, after a fit of force constants to given forces (14 atoms, 567 three-phonon q-points): 6.4 min on 16 vCPUs (AMD EPYC).", "Together these used 9.0 vCPU-hours and 42 s of an H100."]}}